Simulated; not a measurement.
{"material": "amorphous SiO₂/largely crystalline HfO₂ with an oxide layer of 50% Ca and 50% Nb, at 3.6×10¹⁴ cations/cm²", "family": "thinner and thicker dipole layers between amorphous silica and largely crystalline hafnia", "design": {"dopant": "Ca", "codopant": "Nb", "share": 50, "cations": 4}, "added_cations_1e14_per_cm2": {"Ca": 1.81, "Nb": 1.81}, "method": "Learned potentials made this structure. NEP89 quenched the two films, and PET-MAD relaxed them, and then, with every mass set to 25 u, melted the middle of the stack at 5000 K, held it at 3200 K for 4.5 ps, cooled it to 1400 K in 9 ps and then to 100 K, and relaxed it. r²SCAN at 500 eV (PAW, Γ point, dipole correction) then relaxed it for up to 12 steps, towards 0.12 eV/Å. Atoms tagged 0 stayed where the potentials put them, and those tagged 2 moved as one body. The undoped stacks' and crystalline oxides' values were calculated beforehand in the DFT code, with the same PAW files. A threshold shift is the vacuum step of a blank, which is the same stack with a layer of HfO₂, less this stack's. The blank's layer has as many cations as this one. What HSE06 adds to the blank is taken from a blank with eight. No cell was tested for whether bonds still join the silica to the hafnia.", "check_against_measurements": "At this dose the method failed its check. With La, Al and Y, mean shifts from the blank were 0.165 V off, where predicting no shift gives 0.166, though the three came out in the measured order. From the stack with no layer, which wasn't the check's zero, they were 0.05 V off. The measured values were interpolated or scaled from other doses, and the other elements and quantities are unchecked at this one. No measured shift was compared for Ca. No measured shift was compared for Nb.", "limits": "There is no silicon channel, gate metal or fixed charge, and the layer was put at the interface by hand. The potentials have no explicit long-range electrostatics. PET-MAD's energies favour large dipoles more than r²SCAN's do, so it probably exaggerates differences between layers. The slab's free faces can set its gap. The melt's height is fixed by an assumed volume for each oxide, which the added thickness mostly repeats.", "note": "This is one small glass. Its step scatters from glass to glass by 0.6 to 1.2 V, depending on the layer, so only the mean of many is a prediction. A state's shares are as the DFT code divides it among the atoms, and another division would give other shares.", "zero_of_the_shifts": "The blank only adds HfO₂ to HfO₂, which should shift nothing, yet its vacuum step lies 0.21 ± 0.05 V from that of the stack with no layer, for an unknown cause. So the zero of these shifts is unsure by about that much, and those from the blank were mostly more negative than the measured ones.", "threshold_shift_of_all_cells_V": {"mean": -0.224, "standard_error": 0.067, "cells": 128, "mean_from_the_stack_with_no_layer": -0.011}, "r2SCAN": {"vacuum_step_hafnia_less_silica_eV": -1.423, "slab_gap_eV": 3.237, "highest_filled_state_shares": {"Si": 0.0, "O": 0.95, "Hf": 0.04, "Nb": 0.01, "Ca": 0.0}, "lowest_empty_state_shares": {"Si": 0.01, "O": 0.33, "Hf": 0.03, "Nb": 0.62, "Ca": 0.0}, "threshold_shift_V": 0.411, "largest_force_left_eV_per_angstrom": 0.799, "dopants": {"Ca": {"effective_coordination_number": 6.02, "oxygen_bond_angstrom": 2.355, "share_of_its_oxygens_on_Si": 0.38, "share_of_its_oxygens_on_Hf": 0.62}, "Nb": {"effective_coordination_number": 4.4, "oxygen_bond_angstrom": 1.916, "share_of_its_oxygens_on_Si": 0.3, "share_of_its_oxygens_on_Hf": 0.6}}, "Si_O_Si_bridges": 45, "oxygens_on_one_Si": 6, "O_O_bonds": 0}, "structure_from_the_learned_potentials": {"cell_angstrom": [10.5, 10.5, 28.0], "elements": "Si O Si Si Si O O O O Si O O Si O O O O O Si O O Si O O Si Si O Si O Si O O O O Si O O Si O Si O O O Si Si O Si Si Si O Si O O O Si O O O O O O O O Si O O O O O Si O O Hf O Hf O O O O O O Hf O O O Hf Hf O Hf O O Hf Hf Hf O O Hf O Hf O O Hf Hf Hf O Hf O O O Hf O O Hf Hf Hf O O O O O O Hf O O Hf O O O O O O O O O O Hf O O Hf Hf O O O O O Nb Nb O O O O O O Ca Ca", "tags": "00001001110001000001110011011001110110111000011011000011100110111100100022121212221221212222211121112112212222112212212112211122222111111211111111111111111", "positions_angstrom": [[8.664, 9.329, 6.433], [10.185, 8.838, 6.372], [7.684, 6.596, 6.286], [7.259, 2.282, 8.712], [7.696, 8.88, 11.804], [2.057, 10.131, 6.354], [5.978, 1.662, 7.918], [2.15, 7.881, 12.288], [4.654, 7.934, 12.239], [2.928, 2.461, 9.231], [9.453, 3.037, 5.439], [3.985, 9.291, 7.829], [4.941, 5.082, 6.459], [10.063, 10.431, 9.503], [10.035, 4.465, 7.688], [1.264, 8.725, 8.418], [8.048, 9.364, 7.953], [1.68, 3.224, 8.485], [7.469, 8.053, 8.752], [3.842, 0.093, 12.373], [3.556, 7.435, 9.947], [2.524, 0.669, 11.605], [6.226, 5.941, 5.943], [8.746, 0.332, 5.823], [5.423, 4.503, 9.45], [3.392, 7.116, 11.568], [8.416, 2.32, 7.597], [9.08, 0.66, 10.568], [4.239, 3.371, 9.514], [5.539, 1.998, 6.372], [4.389, 0.881, 6.102], [8.622, 4.789, 11.72], [0.096, 8.252, 10.836], [7.746, 1.278, 9.902], [3.386, 0.126, 7.143], [2.618, 2.022, 10.752], [0.404, 4.93, 10.162], [2.026, 5.938, 6.307], [8.779, 10.103, 11.794], [4.912, 9.503, 11.832], [6.851, 3.734, 9.221], [6.88, 1.986, 5.45], [7.811, 8.13, 5.685], [4.512, 8.522, 9.13], [0.859, 4.606, 8.602], [9.916, 1.866, 11.218], [0.205, 2.09, 12.61], [1.22, 8.806, 6.796], [10.244, 4.902, 11.676], [5.79, 5.372, 10.788], [9.922, 4.499, 6.059], [8.8, 5.603, 5.664], [1.813, 5.718, 7.907], [5.887, 7.891, 8.612], [0.539, 7.847, 12.362], [0.434, 3.702, 12.58], [6.415, 9.746, 12.319], [4.932, 5.23, 8.063], [3.539, 5.602, 5.841], [1.957, 10.037, 10.6], [1.493, 1.098, 12.762], [0.9, 5.006, 5.543], [4.876, 9.663, 10.225], [0.73, 9.343, 9.807], [7.746, 8.255, 10.305], [7.776, 7.524, 12.682], [4.967, 3.49, 6.148], [1.839, 7.519, 6.054], [10.452, 8.686, 13.632], [8.409, 1.913, 6.025], [7.998, 6.759, 7.9], [3.024, 1.074, 8.387], [6.305, 5.29, 21.035], [7.417, 3.54, 20.745], [2.095, 8.701, 17.356], [10.138, 0.038, 20.547], [3.343, 7.231, 16.889], [7.747, 1.791, 22.559], [8.168, 10.254, 17.987], [4.938, 1.788, 22.51], [10.137, 3.533, 20.543], [3.641, 0.038, 22.134], [3.578, 5.156, 18.393], [2.169, 0.037, 20.742], [7.418, 0.043, 20.745], [7.098, 8.761, 17.037], [1.053, 1.788, 21.024], [6.03, 5.364, 18.945], [1.055, 8.788, 21.026], [2.497, 8.789, 22.556], [2.496, 1.79, 22.55], [8.893, 3.538, 22.132], [1.055, 5.286, 21.025], [10.427, 3.569, 18.349], [0.854, 1.704, 18.917], [3.474, 8.832, 18.801], [6.306, 8.792, 21.033], [8.655, 7.629, 17.313], [9.972, 6.722, 18.415], [1.199, 3.667, 16.798], [4.889, 0.041, 20.551], [4.745, 6.978, 18.438], [2.242, 5.436, 16.815], [8.892, 0.04, 22.134], [7.749, 5.289, 22.561], [7.241, 1.589, 17.244], [10.191, 1.789, 22.503], [4.939, 5.289, 22.509], [2.167, 7.038, 20.743], [6.303, 1.791, 21.034], [6.345, 3.459, 16.824], [8.176, 8.988, 15.16], [3.641, 7.037, 22.135], [3.639, 3.538, 22.134], [10.053, 0.232, 18.418], [10.136, 7.037, 20.543], [4.939, 8.788, 22.506], [6.083, 8.592, 18.819], [2.496, 5.288, 22.555], [0.607, 8.898, 18.796], [9.044, 2.102, 17.949], [8.895, 7.038, 22.134], [7.749, 8.794, 22.56], [8.067, 1.044, 15.488], [4.927, 3.645, 18.447], [0.996, 5.322, 18.906], [4.888, 7.038, 20.55], [10.191, 5.286, 22.5], [4.888, 3.538, 20.551], [2.168, 3.54, 20.738], [10.191, 8.783, 22.502], [0.067, 10.348, 16.375], [0.766, 6.994, 16.833], [7.734, 5.475, 14.499], [3.729, 2.081, 17.955], [6.153, 5.184, 15.679], [9.106, 5.015, 17.983], [7.417, 7.042, 20.75], [4.414, 0.192, 18.328], [7.017, 5.682, 12.459], [4.089, 4.703, 15.878], [5.818, 0.033, 16.9], [5.996, 6.952, 16.657], [0.055, 6.281, 12.54], [3.061, 3.022, 13.975], [3.378, 4.761, 13.876], [9.379, 10.418, 14.885], [5.392, 5.15, 13.736], [3.266, 5.582, 12.065], [6.073, 1.783, 18.934], [1.987, 5.613, 14.757], [9.883, 1.483, 13.852], [2.938, 10.378, 16.813], [9.444, 6.97, 14.909], [2.497, 1.956, 15.996]]}, "structure_after_r2SCAN": {"cell_angstrom": [10.5, 10.5, 28.0], "elements": "Si O Si Si Si O O O O Si O O Si O O O O O Si O O Si O O Si Si O Si O Si O O O O Si O O Si O Si O O O Si Si O Si Si Si O Si O O O Si O O O O O O O O Si O O O O O Si O O Hf O Hf O O O O O O Hf O O O Hf Hf O Hf O O Hf Hf Hf O O Hf O Hf O O Hf Hf Hf O Hf O O O Hf O O Hf Hf Hf O O O O O O Hf O O Hf O O O O O O O O O O Hf O O Hf Hf O O O O O Nb Nb O O O O O O Ca Ca", "tags": "00001001110001000001110011011001110110111000011011000011100110111100100022121212221221212222211121112112212222112212212112211122222111111211111111111111111", "positions_angstrom": [[8.664, 9.329, 6.433], [10.185, 8.838, 6.372], [7.684, 6.596, 6.286], [7.259, 2.282, 8.712], [7.605, 8.862, 11.8], [2.057, 10.131, 6.354], [5.978, 1.662, 7.918], [2.154, 7.764, 12.154], [4.643, 7.946, 12.222], [2.92, 2.457, 9.226], [9.453, 3.037, 5.439], [3.985, 9.291, 7.829], [4.941, 5.082, 6.459], [10.048, 10.498, 9.574], [10.035, 4.465, 7.688], [1.264, 8.725, 8.418], [8.048, 9.364, 7.953], [1.68, 3.224, 8.485], [7.469, 8.053, 8.752], [3.788, 0.097, 12.364], [3.595, 7.397, 9.904], [2.486, 0.676, 11.588], [6.226, 5.941, 5.943], [8.746, 0.332, 5.823], [5.419, 4.479, 9.426], [3.46, 7.045, 11.516], [8.416, 2.32, 7.597], [9.034, 0.693, 10.62], [4.257, 3.326, 9.483], [5.539, 1.998, 6.372], [4.389, 0.881, 6.102], [8.618, 4.707, 11.622], [0.062, 8.216, 10.683], [7.711, 1.28, 9.924], [3.386, 0.126, 7.143], [2.591, 2.024, 10.741], [0.403, 4.993, 10.114], [2.026, 5.938, 6.307], [8.729, 10.124, 11.9], [4.858, 9.513, 11.823], [6.863, 3.742, 9.186], [6.88, 1.986, 5.45], [7.811, 8.13, 5.685], [4.512, 8.522, 9.13], [0.859, 4.606, 8.602], [9.781, 1.896, 11.353], [0.207, 2.21, 12.646], [1.22, 8.806, 6.796], [10.217, 4.91, 11.594], [5.789, 5.323, 10.759], [9.922, 4.499, 6.059], [8.8, 5.603, 5.664], [1.813, 5.718, 7.907], [5.887, 7.891, 8.612], [0.565, 7.812, 12.172], [0.514, 3.77, 12.448], [6.366, 9.783, 12.293], [4.932, 5.23, 8.063], [3.539, 5.602, 5.841], [1.955, 10.02, 10.588], [1.404, 1.08, 12.717], [0.9, 5.006, 5.543], [4.843, 9.672, 10.219], [0.721, 9.378, 9.776], [7.783, 8.373, 10.273], [7.662, 7.445, 12.567], [4.967, 3.49, 6.148], [1.839, 7.519, 6.054], [10.481, 8.757, 13.342], [8.409, 1.913, 6.025], [7.998, 6.759, 7.9], [3.024, 1.074, 8.387], [5.84, 5.269, 20.166], [6.951, 3.519, 19.875], [1.592, 8.717, 16.527], [9.672, 0.017, 19.678], [2.805, 7.197, 16.141], [7.282, 1.77, 21.689], [7.723, 10.157, 17.143], [4.473, 1.767, 21.641], [9.672, 3.512, 19.673], [3.175, 0.016, 21.264], [3.061, 5.252, 17.982], [1.703, 0.016, 19.872], [6.953, 0.022, 19.876], [6.575, 8.758, 16.182], [0.588, 1.766, 20.154], [5.676, 5.351, 17.849], [0.59, 8.767, 20.157], [2.031, 8.768, 21.687], [2.03, 1.769, 21.68], [8.427, 3.517, 21.262], [0.589, 5.265, 20.156], [9.847, 3.501, 17.488], [0.359, 1.701, 18.057], [2.958, 8.837, 18.001], [5.84, 8.771, 20.164], [7.99, 7.385, 16.491], [9.427, 6.696, 17.609], [0.728, 3.636, 16.078], [4.424, 0.02, 19.681], [4.227, 7.001, 17.58], [1.814, 5.36, 16.294], [8.427, 0.019, 21.264], [7.284, 5.268, 21.691], [6.786, 1.475, 16.313], [9.725, 1.768, 21.634], [4.474, 5.268, 21.64], [1.702, 7.017, 19.873], [5.837, 1.77, 20.165], [6.014, 3.315, 16.062], [8.003, 9.052, 14.542], [3.176, 7.016, 21.265], [3.173, 3.517, 21.264], [9.565, 0.191, 17.62], [9.67, 7.016, 19.674], [4.473, 8.766, 21.637], [5.578, 8.665, 17.984], [2.03, 5.266, 21.686], [0.094, 8.812, 17.999], [8.538, 2.009, 17.124], [8.429, 7.017, 21.265], [7.283, 8.773, 21.691], [7.746, 1.039, 14.564], [4.372, 3.597, 17.505], [0.372, 5.263, 18.067], [4.422, 7.017, 19.681], [9.725, 5.265, 21.63], [4.422, 3.517, 19.682], [1.702, 3.518, 19.869], [9.725, 8.762, 21.633], [-0.206, 10.191, 15.732], [0.277, 6.93, 16.117], [7.91, 5.356, 14.326], [3.2, 2.006, 17.218], [6.558, 5.276, 15.786], [8.458, 4.959, 17.03], [6.952, 7.02, 19.881], [3.988, 0.131, 17.48], [6.994, 5.544, 12.435], [3.835, 4.582, 15.773], [5.368, -0.02, 15.964], [5.447, 7.089, 15.843], [-0.044, 6.314, 12.413], [3.197, 2.885, 13.688], [3.537, 4.625, 13.769], [9.177, 10.433, 14.178], [5.53, 5.075, 13.839], [3.452, 5.512, 11.959], [5.598, 1.711, 18.042], [1.941, 5.44, 14.279], [10.085, 1.782, 14.056], [2.582, 10.294, 15.957], [9.277, 7.057, 14.408], [1.829, 1.786, 15.272]]}, "run_times": ["melt and quench of 2 cells with the learned potential PET-MAD, 64 runs (155 atoms): 2,238 to 5,243 s each on 4 vCPUs (AMD EPYC, Intel Xeon).", "r²SCAN relaxation, 128 runs (155 atoms): 98 to 640 s each on 16 vCPUs (AMD EPYC, Intel Xeon).", "HSE06 single point, 4 runs (155 atoms): 400 to 647 s each on 16 vCPUs (AMD EPYC)."]}